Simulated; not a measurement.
{"formula": "Ba2ZnSb2", "space_group": "Ibam", "property": "shifts of the vibrations at Γ with pressure", "method": {"name": "harmonic modes at Γ, from force constants by displacements in r²SCAN+rVV10, in cells with 2% less and more volume, with the shape and atoms relaxed", "program": "The DFT code, with our own scripts for the modes and their slopes", "known_error": "In our tests on 14 insulators without moments, half of 62 measured slopes, all under 10 cm⁻¹ per GPa, were met within 0.4, and nine in ten within 1.1."}, "notes": ["A Grüneisen parameter is −d ln ν/d ln V, and a slope is that times the frequency over the bulk modulus, both at zero pressure and 0 K.", "In our tests, two codes' Grüneisen parameters differed by up to 0.15 for lines above 170 cm⁻¹, and mostly by up to 0.4 for those from 90 to 150, and none under 90 was compared. For a line near 90 cm⁻¹ that pressure softens fast, they were −5.9 and −4.4.", "Polar modes are taken at their transverse frequencies.", "The values leave out spin–orbit coupling.", "The remaining notes are on the crystal's structure and ground state.", "Without spin–orbit coupling, a narrow gap in r²SCAN+rVV10 of a compound of Sb, Te, Hg or Tl can be too wide as well as too narrow.", "With spin–orbit coupling a gap in r²SCAN+rVV10 is usually too narrow, so it needn't be nearer the real one than the gap without."], "structure": {"cell": {"a": 7.197, "b": 14.161, "c": 6.966}, "sites": [["Ba", "8j", 0.2038, 0.3632, 0], ["Zn", "4a", 0, 0, 0.25], ["Sb", "8j", 0.2054, 0.1104, 0]], "relaxed_in": "r²SCAN+rVV10", "starting_structure": "a measured one from the Crystallography Open Database"}, "values": {"highest_mode_slope_cm-1_per_GPa": 6.2, "highest_mode_gruneisen_parameter": 1.34, "least_gruneisen_parameter_of_modes_from_50_cm-1": 0.1, "modes": [{"frequency_cm-1": 58, "symmetry": "B1g", "allowed_in": "Raman", "gruneisen_parameter": 0.3, "slope_cm-1_per_GPa": 0.5, "kinetic_energy_and_motion": "Sb 52%, Ba 48%"}, {"frequency_cm-1": 62, "symmetry": "Ag", "allowed_in": "Raman", "gruneisen_parameter": 0.1, "slope_cm-1_per_GPa": 0.1, "kinetic_energy_and_motion": "Ba 64%, Sb 36%"}, {"frequency_cm-1": 64, "symmetry": "B3g", "allowed_in": "Raman", "gruneisen_parameter": 1.3, "slope_cm-1_per_GPa": 2.2, "kinetic_energy_and_motion": "Ba 87%"}, {"frequency_cm-1": 67, "symmetry": "B2u", "allowed_in": "infrared", "gruneisen_parameter": 0.8, "slope_cm-1_per_GPa": 1.5, "kinetic_energy_and_motion": "Ba 69%, Sb 29%"}, {"frequency_cm-1": 68, "symmetry": "B3u", "allowed_in": "infrared", "gruneisen_parameter": 1.7, "slope_cm-1_per_GPa": 3.2, "kinetic_energy_and_motion": "Ba 85%"}, {"frequency_cm-1": 73, "symmetry": "Au", "allowed_in": "neither Raman nor infrared", "gruneisen_parameter": 1.1, "slope_cm-1_per_GPa": 2.2, "kinetic_energy_and_motion": "Ba 90%"}, {"frequency_cm-1": 73, "symmetry": "B1g", "allowed_in": "Raman", "gruneisen_parameter": 1.2, "slope_cm-1_per_GPa": 2.4, "kinetic_energy_and_motion": "Ba 74%"}, {"frequency_cm-1": 79, "symmetry": "B2g", "allowed_in": "Raman", "gruneisen_parameter": 1.2, "slope_cm-1_per_GPa": 2.6, "kinetic_energy_and_motion": "Ba 89%"}, {"frequency_cm-1": 85, "symmetry": "B1g", "allowed_in": "Raman", "gruneisen_parameter": 2.0, "slope_cm-1_per_GPa": 4.7, "kinetic_energy_and_motion": "Ba 50%, Sb 46%"}, {"frequency_cm-1": 86, "symmetry": "Ag", "allowed_in": "Raman", "gruneisen_parameter": 1.0, "slope_cm-1_per_GPa": 2.4, "kinetic_energy_and_motion": "Ba 80%, Sb 20%"}, {"frequency_cm-1": 88, "symmetry": "B3g", "allowed_in": "Raman", "gruneisen_parameter": 1.0, "slope_cm-1_per_GPa": 2.5, "kinetic_energy_and_motion": "Sb 66%, Zn 28%"}, {"frequency_cm-1": 89, "symmetry": "B1u", "allowed_in": "infrared", "gruneisen_parameter": 1.8, "slope_cm-1_per_GPa": 4.4, "kinetic_energy_and_motion": "Ba 53%, Sb 39%"}, {"frequency_cm-1": 90, "symmetry": "B2g", "allowed_in": "Raman", "gruneisen_parameter": 0.8, "slope_cm-1_per_GPa": 2.1, "kinetic_energy_and_motion": "Sb 62%, Zn 36%"}, {"frequency_cm-1": 91, "symmetry": "B3u", "allowed_in": "infrared", "gruneisen_parameter": 1.2, "slope_cm-1_per_GPa": 2.9, "kinetic_energy_and_motion": "Sb 77%, Ba 21%"}, {"frequency_cm-1": 92, "symmetry": "B2u", "allowed_in": "infrared", "gruneisen_parameter": 1.6, "slope_cm-1_per_GPa": 4.0, "kinetic_energy_and_motion": "Sb 67%, Ba 17%, Zn 16%"}, {"frequency_cm-1": 101, "symmetry": "Ag", "allowed_in": "Raman", "gruneisen_parameter": 1.9, "slope_cm-1_per_GPa": 5.3, "kinetic_energy_and_motion": "Sb 54%, Ba 46%"}, {"frequency_cm-1": 102, "symmetry": "B1g", "allowed_in": "Raman", "gruneisen_parameter": 1.2, "slope_cm-1_per_GPa": 3.4, "kinetic_energy_and_motion": "Sb 68%, Ba 20%"}, {"frequency_cm-1": 106, "symmetry": "B3u", "allowed_in": "infrared", "gruneisen_parameter": 1.9, "slope_cm-1_per_GPa": 5.5, "kinetic_energy_and_motion": "Sb 60%, Ba 38%"}, {"frequency_cm-1": 109, "symmetry": "B2u", "allowed_in": "infrared", "gruneisen_parameter": 1.6, "slope_cm-1_per_GPa": 4.9, "kinetic_energy_and_motion": "Ba 61%, Sb 38%"}, {"frequency_cm-1": 117, "symmetry": "Au", "allowed_in": "neither Raman nor infrared", "gruneisen_parameter": 1.4, "slope_cm-1_per_GPa": 4.6, "kinetic_energy_and_motion": "Sb 90%"}, {"frequency_cm-1": 130, "symmetry": "Ag", "allowed_in": "Raman", "gruneisen_parameter": 1.6, "slope_cm-1_per_GPa": 5.6, "kinetic_energy_and_motion": "Sb 90%"}, {"frequency_cm-1": 138, "symmetry": "B1u", "allowed_in": "infrared", "gruneisen_parameter": 1.5, "slope_cm-1_per_GPa": 5.7, "kinetic_energy_and_motion": "Zn 81%, Sb 19%; stretches Zn–Sb"}, {"frequency_cm-1": 139, "symmetry": "B3g", "allowed_in": "Raman", "gruneisen_parameter": 1.6, "slope_cm-1_per_GPa": 6.1, "kinetic_energy_and_motion": "Zn 70%, Sb 22%; stretches Zn–Sb"}, {"frequency_cm-1": 141, "symmetry": "B2g", "allowed_in": "Raman", "gruneisen_parameter": 1.7, "slope_cm-1_per_GPa": 6.5, "kinetic_energy_and_motion": "Zn 62%, Sb 30%; stretches Zn–Sb"}, {"frequency_cm-1": 153, "symmetry": "B3u", "allowed_in": "infrared", "gruneisen_parameter": 1.2, "slope_cm-1_per_GPa": 5.0, "kinetic_energy_and_motion": "Zn 74%, Sb 17%; stretches Zn–Sb"}, {"frequency_cm-1": 157, "symmetry": "B2u", "allowed_in": "infrared", "gruneisen_parameter": 1.4, "slope_cm-1_per_GPa": 5.8, "kinetic_energy_and_motion": "Zn 71%, Sb 23%; stretches Zn–Sb"}, {"frequency_cm-1": 171, "symmetry": "B1g", "allowed_in": "Raman", "gruneisen_parameter": 1.34, "slope_cm-1_per_GPa": 6.2, "kinetic_energy_and_motion": "Zn 70%, Sb 22%; stretches Zn–Sb"}], "bulk_modulus_GPa": 37, "percent_change_of_axes_for_1_percent_of_volume": {"a": 0.34, "b": 0.33, "c": 0.33}}, "ground_state": {"method": "r²SCAN+rVV10", "program": "dft", "energy_above_hull_meV_per_atom": 0, "magnetic_order": "none"}, "notes_on_the_results": {"notes": ["A separate calculation of its harmonic spectrum, by frozen waves, found no imaginary mode at its own wavevectors."]}, "run_times": {"this_property": ["r²SCAN+rVV10 relaxation in a fixed cell, 6 runs (10 atoms, 128 k-points): from 7 s (1 step) to 15 s (3 steps) on 16 vCPUs (AMD EPYC), summing to 68 s.", "r²SCAN+rVV10 finite-difference Γ-point phonons with their ground state, 4 runs (10 atoms): from 1.9 min (128 k-points) to 3.6 min (432 k-points) on 16 vCPUs (AMD EPYC), summing to 13 min.", "Together these used 3.6 vCPU-hours."]}}